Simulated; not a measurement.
{"formula": "MgUB2O7", "space_group": "Pbcm", "property": "phonon spectrum", "method": {"name": "harmonic phonons by finite displacements in r²SCAN", "program": "The DFT code for the forces and phonopy 4.13 for the interpolation, with our own scripts for the force constants and sums", "known_error": "In our tests of r²SCAN on insulators without moments, the highest optical frequency at Γ, without any longitudinal shift, was typically 1.3% from the measured one (91 crystals) and the entropy at 298 K 1.2% (62), with nine in ten within about 6 and 4%, but one soft polar mode was 30% too low."}, "notes": ["The force constants are from frozen waves at 8 distinct wavevectors, on a superlattice that is at least 14 Å across.", "The LO–TO splitting is from Born charges and ε∞ found by perturbation theory with r²SCAN.", "The sums over the modes are given whether or not the crystal survives to each temperature, and leave out anharmonicity and thermal expansion.", "An instability between the calculated wavevectors could be missed, as could a weak one to a uniform strain.", "The Debye temperature is that of a Debye spectrum with the same mean frequency, and can lie far from the usual one, which rests on the sound waves.", "The dispersion's lines are in the reciprocal axes of the conventional cell, and run from Γ up to the wave that doubles the primitive cell. A point with * is interpolated, which is least sure for the lowest branches, and can make a real mode imaginary. At ζ = 0 the longitudinal modes have their shift for that direction. Only the lowest and the highest modes are listed, and … stands for the rest.", "Wavevectors q are in the reciprocal axes of the conventional cell.", "The vibrations are calculated without spin–orbit coupling, which can shift them with such heavy atoms.", "The remaining notes are on the crystal's structure and ground state.", "Where empty 5f levels set the gap, that in r²SCAN can be far narrower than a hybrid functional's, and we haven't tested it against measurement.", "With spin–orbit coupling a gap in r²SCAN is usually too narrow, so it needn't be nearer the real one than the gap without."], "caution": "The crystal's structure or ground state is in some doubt; see the notes after the results.", "structure": {"cell": {"a": 7.345, "b": 9.777, "c": 7.888}, "sites": [["Mg", "4d", 0.2347, 0.0485, 0.25], ["U", "4d", 0.2233, 0.4478, 0.25], ["B", "4d", 0.129, 0.7419, 0.25], ["B", "4d", 0.4686, 0.7879, 0.25], ["O", "4d", 0.0189, 0.6317, 0.25], ["O", "4d", 0.0756, 0.8729, 0.25], ["O", "4d", 0.3157, 0.7024, 0.25], ["O", "4d", 0.3613, 0.2331, 0.25], ["O", "4d", 0.4567, 0.9265, 0.25], ["O", "8e", 0.2266, 0.0498, 0.5207]], "relaxed_in": "r²SCAN", "starting_structure": "a measured one from the Crystallography Open Database"}, "values": {"has_imaginary_modes": false, "highest_frequency_cm-1": 1518, "optical_frequencies_at_gamma_cm-1": [34, 40, 56, 57, 70, 74, 90, 90, 91, 91, 92, 98, 100, 114, 116, 134, 140, 150, 165, 170, 174, 174, 177, 192, 193, 199, 201, 203, 204, 217, 221, 222, 223, 226, 232, 232, 236, 239, 241, 245, 251, 254, 255, 256, 260, 264, 264, 264, 269, 279, 280, 280, 285, 285, 288, 295, 297, 299, 303, 320, 325, 342, 343, 345, 353, 361, 369, 377, 390, 419, 420, 421, 422, 490, 492, 493, 495, 521, 521, 533, 546, 634, 639, 645, 646, 662, 663, 683, 683, 684, 684, 707, 711, 713, 718, 719, 733, 811, 814, 824, 849, 860, 861, 863, 864, 867, 873, 881, 889, 1027, 1028, 1031, 1033, 1190, 1196, 1204, 1213, 1313, 1314, 1324, 1327, 1336, 1337, 1345, 1348, 1411, 1416, 1460, 1518], "frequencies_at_zone_boundary_cm-1": {"q = (0, 1/2, 0)": [23, 23, 58, 58, 63, 63, 80, 80, 83, 83, 87, 87, 90, 90, 92, 92, 120, 120, 139, 139, 152, 152, 178, 178, 187, 187, 197, 197, 201, 201, 210, 210, 211, 211, 223, 223, 230, 230, 234, 234, 240, 240, 243, 243, 247, 247, 256, 256, 260, 260, 266, 266, 275, 275, 280, 280, 282, 282, 294, 294, 306, 306, 314, 314, 357, 357, 363, 363, 375, 375, 389, 389, 419, 419, 440, 440, 489, 489, 497, 497, 531, 531, 533, 533, 640, 640, 643, 643, 663, 663, 683, 683, 684, 684, 711, 711, 712, 712, 727, 727, 818, 818, 829, 829, 860, 860, 865, 865, 870, 870, 886, 886, 1029, 1029, 1031, 1031, 1198, 1198, 1204, 1204, 1324, 1324, 1326, 1326, 1339, 1339, 1343, 1343, 1439, 1439, 1516, 1516], "q = (0, 0, 1/2)": [30, 30, 37, 37, 80, 80, 86, 86, 89, 89, 90, 90, 102, 102, 120, 120, 128, 128, 130, 130, 145, 145, 166, 166, 178, 178, 179, 179, 196, 196, 203, 203, 205, 205, 219, 219, 223, 223, 234, 234, 245, 245, 248, 248, 250, 250, 267, 267, 270, 270, 276, 276, 282, 282, 291, 291, 293, 293, 304, 304, 313, 313, 327, 327, 346, 346, 348, 348, 365, 365, 382, 382, 420, 420, 421, 421, 491, 491, 494, 494, 521, 521, 540, 540, 636, 636, 645, 645, 674, 674, 674, 674, 700, 700, 703, 703, 719, 719, 719, 719, 808, 808, 830, 830, 858, 858, 863, 863, 882, 882, 935, 935, 1027, 1027, 1032, 1032, 1193, 1193, 1208, 1208, 1313, 1313, 1330, 1330, 1337, 1337, 1340, 1340, 1413, 1413, 1484, 1484], "q = (1/2, 0, 0)": [37, 48, 52, 59, 67, 70, 72, 73, 74, 83, 86, 95, 109, 110, 112, 115, 118, 119, 131, 134, 158, 165, 168, 181, 184, 192, 199, 201, 205, 206, 208, 211, 213, 219, 220, 225, 229, 232, 233, 239, 242, 247, 247, 248, 250, 252, 253, 254, 254, 257, 266, 272, 277, 278, 281, 282, 287, 289, 290, 294, 296, 318, 325, 325, 344, 346, 350, 350, 363, 370, 371, 377, 421, 421, 421, 423, 475, 478, 496, 517, 528, 530, 546, 546, 651, 652, 656, 663, 663, 668, 682, 684, 684, 684, 705, 712, 712, 715, 718, 727, 811, 815, 817, 829, 857, 862, 870, 871, 871, 877, 878, 884, 1025, 1026, 1033, 1034, 1202, 1226, 1240, 1258, 1314, 1315, 1320, 1328, 1335, 1340, 1353, 1390, 1412, 1418, 1460, 1494], "q = (1/2, 1/2, 0)": [44, 44, 61, 61, 69, 69, 71, 71, 79, 79, 85, 85, 112, 112, 118, 118, 118, 118, 144, 144, 149, 149, 182, 182, 191, 191, 191, 191, 196, 196, 204, 204, 206, 206, 216, 216, 224, 224, 242, 242, 245, 245, 246, 246, 251, 251, 269, 269, 274, 274, 275, 275, 281, 281, 282, 282, 284, 284, 294, 294, 303, 303, 315, 315, 353, 353, 357, 357, 362, 362, 369, 369, 418, 418, 424, 424, 486, 486, 495, 495, 526, 526, 546, 546, 654, 654, 660, 660, 663, 663, 683, 683, 684, 684, 710, 710, 712, 712, 723, 723, 815, 815, 821, 821, 864, 864, 867, 867, 874, 874, 881, 881, 1029, 1029, 1030, 1030, 1211, 1211, 1236, 1236, 1323, 1323, 1328, 1328, 1341, 1341, 1346, 1346, 1438, 1438, 1478, 1478], "q = (1/2, 0, 1/2)": [65, 65, 72, 72, 85, 85, 86, 86, 101, 101, 101, 101, 102, 102, 112, 112, 129, 129, 130, 130, 164, 164, 165, 165, 188, 188, 192, 192, 194, 194, 197, 197, 214, 214, 222, 222, 224, 224, 232, 232, 239, 239, 242, 242, 258, 258, 266, 266, 266, 266, 270, 270, 280, 280, 286, 286, 286, 286, 299, 299, 314, 314, 334, 334, 345, 345, 350, 350, 370, 370, 371, 371, 420, 420, 421, 421, 476, 476, 507, 507, 523, 523, 544, 544, 651, 651, 656, 656, 674, 674, 675, 675, 698, 698, 701, 701, 711, 711, 720, 720, 809, 809, 818, 818, 857, 857, 870, 870, 889, 889, 891, 891, 1025, 1025, 1033, 1033, 1217, 1217, 1242, 1242, 1315, 1315, 1327, 1327, 1343, 1343, 1351, 1351, 1414, 1414, 1476, 1476], "q = (0, 1/2, 1/2)": [68, 68, 68, 68, 78, 78, 78, 78, 93, 93, 93, 93, 108, 108, 108, 108, 128, 128, 128, 128, 158, 158, 158, 158, 183, 183, 183, 183, 200, 200, 200, 200, 209, 209, 209, 209, 234, 234, 234, 234, 241, 241, 241, 241, 252, 252, 252, 252, 271, 271, 271, 271, 288, 288, 288, 288, 292, 292, 292, 292, 309, 309, 309, 309, 365, 365, 365, 365, 379, 379, 379, 379, 423, 423, 423, 423, 491, 491, 491, 491, 531, 531, 531, 531, 641, 641, 641, 641, 674, 674, 674, 674, 701, 701, 701, 701, 719, 719, 719, 719, 817, 817, 817, 817, 861, 861, 861, 861, 897, 897, 897, 897, 1030, 1030, 1030, 1030, 1201, 1201, 1201, 1201, 1328, 1328, 1328, 1328, 1336, 1336, 1336, 1336, 1461, 1461, 1461, 1461], "q = (1/2, 1/2, 1/2)": [69, 69, 69, 69, 85, 85, 85, 85, 100, 100, 100, 100, 114, 114, 114, 114, 131, 131, 131, 131, 161, 161, 161, 161, 191, 191, 191, 191, 198, 198, 198, 198, 203, 203, 203, 203, 223, 223, 223, 223, 249, 249, 249, 249, 265, 265, 265, 265, 274, 274, 274, 274, 286, 286, 286, 286, 298, 298, 298, 298, 313, 313, 313, 313, 358, 358, 358, 358, 364, 364, 364, 364, 420, 420, 420, 420, 490, 490, 490, 490, 535, 535, 535, 535, 654, 654, 654, 654, 675, 675, 675, 675, 700, 700, 700, 700, 716, 716, 716, 716, 813, 813, 813, 813, 864, 864, 864, 864, 889, 889, 889, 889, 1029, 1029, 1029, 1029, 1223, 1223, 1223, 1223, 1330, 1330, 1330, 1330, 1336, 1336, 1336, 1336, 1453, 1453, 1453, 1453]}, "dispersion_cm-1": {"(ζ, 0, 0)": {"ζ = 0": [0, 0, 0, 34, 40, 56, 57, 70, 74, 90, 90, 91, 91, 92, 98, 100, 114, 116, "…", 1389, 1411, 1416, 1465, 1518], "ζ = 1/4*": [20, 35, 44, 47, 65, 66, 77, 84, 84, 85, 88, 90, 92, 93, 98, "…", 1390, 1411, 1417, 1463, 1506], "ζ = 1/2": [37, 48, 52, 59, 67, 70, 72, 73, 74, 83, 86, 95, 109, 110, 112, "…", 1390, 1412, 1418, 1460, 1494]}, "(0, ζ, 0)": {"ζ = 0": [0, 0, 0, 34, 40, 56, 57, 70, 74, 90, 90, 91, 92, 92, 97, 100, 114, "…", 1348, 1411, 1460, 1515, 1518], "ζ = 1/4*": [12, 33, 35, 43, 54, 66, 69, 73, 77, 85, 87, 88, 90, 93, 93, "…", 1347, 1420, 1455, 1515, 1517], "ζ = 1/2": [23, 23, 58, 58, 63, 63, 80, 80, 83, 83, 87, 87, 90, 90, 92, 92, 120, 120, 139, 139, 152, 152, 178, 178, 187, 187, 197, 197, 201, 201, "…", 1326, 1326, 1339, 1339, 1343, 1343, 1439, 1439, 1516, 1516]}, "(0, 0, ζ)": {"ζ = 0": [0, 0, 0, 34, 40, 56, 57, 70, 74, 90, 90, 91, 91, 92, 97, 100, 114, 116, "…", 1348, 1411, 1416, 1460, 1518], "ζ = 1/4*": [15, 19, 47, 51, 52, 55, 65, 79, 86, 90, 93, 93, 97, 101, 102, "…", 1345, 1412, 1415, 1466, 1507], "ζ = 1/2": [30, 30, 37, 37, 80, 80, 86, 86, 89, 89, 91, 91, 102, 102, 120, 120, 128, 128, 130, 130, 145, 145, 166, 166, 178, 178, 179, 179, 196, 196, "…", 1330, 1330, 1337, 1337, 1340, 1340, 1413, 1413, 1484, 1484]}}, "density_of_states": {"bin_width_cm-1": 100, "percent_of_modes": [10, 13, 23, 9, 6, 3, 8, 5, 9, 0, 3, 0, 3, 6, 3, 0]}, "mean_frequency_cm-1": 514, "mean_frequency_by_element_cm-1": {"Mg": 320, "U": 152, "B": 903, "O": 482}, "debye_temperature_of_the_mean_frequency_K": 986, "widest_gap_cm-1": 156, "branch_groups": [{"branches": 72, "range_cm-1": [0, 398], "kinetic_energy_percent": {"O": 64, "U": 16, "Mg": 14}}, {"branches": 4, "range_cm-1": [417, 464], "kinetic_energy_percent": {"O": 59, "Mg": 34}}, {"branches": 8, "range_cm-1": [475, 549], "kinetic_energy_percent": {"O": 85, "B": 11}}, {"branches": 16, "range_cm-1": [634, 734], "kinetic_energy_percent": {"O": 55, "B": 44}}, {"branches": 4, "range_cm-1": [808, 849], "kinetic_energy_percent": {"O": 98}}, {"branches": 8, "range_cm-1": [856, 958], "kinetic_energy_percent": {"O": 87}}, {"branches": 4, "range_cm-1": [1025, 1034], "kinetic_energy_percent": {"O": 98}}, {"branches": 4, "range_cm-1": [1190, 1271], "kinetic_energy_percent": {"B": 61, "O": 39}}, {"branches": 8, "range_cm-1": [1313, 1390], "kinetic_energy_percent": {"B": 71, "O": 29}}, {"branches": 4, "range_cm-1": [1411, 1518], "kinetic_energy_percent": {"B": 73, "O": 27}}], "zero_point_energy_meV_per_atom": 95.6, "vibrational_free_energy_meV_per_atom": {"50 K": 95, "100 K": 94, "200 K": 85, "298 K": 71, "600 K": -5, "1000 K": -156}, "vibrational_entropy_J_per_K_mol_atoms": {"50 K": 1.4, "100 K": 4.7, "200 K": 11.5, "298 K": 17.2, "600 K": 30.3, "1000 K": 41.8}, "isochoric_heat_capacity_J_per_K_mol_atoms": {"50 K": 2.8, "100 K": 7.0, "200 K": 12.7, "298 K": 16.1, "600 K": 21.2, "1000 K": 23.3}, "isochoric_specific_heat_at_298_K_J_per_g_K": 0.446, "mean_on_site_force_constant_N_per_m": {"Mg": 162, "U": 740, "B": 644, "O": 333}, "rms_displacement_along_one_axis_at_298_K_Å": {"Mg": 0.081, "U": 0.072, "B": 0.092, "O": 0.112}, "rms_displacement_along_one_axis_at_0_K_Å": {"Mg": 0.05, "U": 0.028, "B": 0.055, "O": 0.063}, "rms_displacement_by_axis_at_298_K_Å": {"Mg": {"a": 0.07, "b": 0.073, "c": 0.097}, "U": {"a": 0.063, "b": 0.072, "c": 0.079}, "B": {"a": 0.069, "b": 0.072, "c": 0.124}, "O": {"a": 0.091, "b": 0.101, "c": 0.138}}}, "ground_state": {"method": "r²SCAN", "program": "dft", "energy_above_hull_meV_per_atom": 0, "magnetic_order": "none"}, "notes_on_the_results": {"notes": ["The optical frequencies at Γ are without the shift of the longitudinal modes, which takes none above the highest.", "The zone's boundary is listed only where a wave doubles the cell. The softest mode there has 63% of its kinetic energy on U and 27% on O, and moves the atoms mostly along c.", "The remaining notes are on the crystal's structure and ground state.", "The ground state's band edges weren't searched for again with spin–orbit coupling, so its gap with that may be too wide."]}, "run_times": {"this_property": ["r²SCAN single point (44 atoms, 32 k-points): 60 s on 4 vCPUs (Intel Xeon).", "r²SCAN single point, 173 runs: from 12 s (44 atoms, 32 k-points) to 2.1 min (88 atoms, 16 k-points) on 16 vCPUs, summing to 1.8 h.", "r²SCAN DFPT permittivity and Born charges with their ground state (44 atoms, 36 k-points, 96-point k-mesh for the field's response in a reduced basis): 4.8 min on 16 vCPUs (AMD EPYC).", "phonopy, phonon spectrum and thermal properties from given force constants (44 atoms): 12 s on 4 vCPUs (AMD EPYC).", "phonopy, phonon density of states from given force constants (44 atoms): 5 s on 4 vCPUs (AMD EPYC).", "phonopy, phonon dispersion from given force constants (44 atoms): 3 s on 4 vCPUs (AMD EPYC).", "Together these used 31 vCPU-hours."]}}